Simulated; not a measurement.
{"formula": "Ti4MnIn3", "space_group": "P4/mmm", "property": "Bader charges", "method": {"name": "r²SCAN, with Bader's analysis of the density", "program": "our DFT code", "known_error": "In our tests on over 100 crystals, our DFT code's and VASP's mean charges of an element differed by 0.01 e in the median, and by about 0.3 e at most, in perchlorates, where our DFT code's match a calculation with all the electrons."}, "notes": ["Sites are numbered by element in the order of the structure's list, and are given only where an element's atoms differ by 0.05 e or more.", "A Bader charge is not an oxidation state: in a salt it's usually smaller, and in an alloy it also counts how the atoms share the space.", "Our own script averages the atoms' charges, and gives any maximum of the density on a bond between two like atoms of a non-metal or metalloid to those atoms.", "Electrons between the atoms, as in an electride, count as an atom's unless the density has a maximum there.", "The remaining notes are on the crystal's structure and ground state.", "r²SCAN can give a metal moments that are too large, or that the real one lacks, and can choose the wrong order."], "values": {"mean_charges_e": {"Ti": 0.95, "Mn": -1.3, "In": -0.83}, "charges_of_unlike_sites_e": {"Ti1": 1.03, "Ti2": 0.86}, "mean_basin_volumes_Å3": {"Ti": 12.8, "Mn": 17.4, "In": 24.1}}, "structure": {"cell": {"a": 3.017, "c": 15.477}, "sites": [["Ti", "2g", 0, 0, 0.0907], ["Ti", "2g", 0, 0, 0.3635], ["Mn", "1c", 0.5, 0.5, 0], ["In", "1d", 0.5, 0.5, 0.5], ["In", "2h", 0.5, 0.5, 0.2303]], "relaxed_in": "r²SCAN", "starting_structure": "a calculated one from the Alexandria database"}, "ground_state": {"method": "r²SCAN", "program": "our DFT code", "energy_above_hull_meV_per_atom": 49, "magnetic_order": "antiferromagnetic"}, "run_times": {"this_property": ["Our DFT code, r²SCAN single point with Bader charges (16 atoms, 288 k-points, spin-polarised): 47 s on 16 vCPUs (AMD EPYC)."]}}